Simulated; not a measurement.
{"formula": "Ba4Ag2Au", "space_group": "C2/m", "property": "electric field gradients and quadrupole couplings", "method": {"name": "r²SCAN", "program": "dft", "known_error": "In our tests on 74 crystals, 83 quadrupole couplings of various elements lay typically 10% from the measured ones, and within 25% four times in five, though small ones can be far off."}, "notes": ["The gradients are for atoms at rest. Vzz is the tensor's principal value of largest size. A coupling is the size of eQVzz/h, for the isotope's tabulated quadrupole moment Q (Stone, IAEA, INDC(NDS)-0833, 2021). A site's number counts its element's sites in the structure's order. The gradients are calculated with harder PAW data than usual, which can change the gradients at elements other than Au by about a tenth.", "Spin–orbit coupling is left out, which can move the gradients at and beside Au. In our tests it moved some heavy elements' by next to nothing, and Bi's in Bi₂Se₃ by over half."], "caution": "Some of these results are doubtful; see the notes after them.", "structure": {"cell": {"a": 17.19, "b": 4.904, "c": 7.108, "beta": 102.09}, "sites": [["Ba", "4i", 0.1576, 0, 0.8082], ["Ba", "4i", 0.4138, 0, 0.7235], ["Ag", "4i", 0.2371, 0, 0.3856], ["Au", "2a", 0, 0, 0]], "relaxed_in": "r²SCAN", "starting_structure": "a calculated one from the Alexandria database"}, "values": {"sites": {"Ba1": {"Vzz_1e21_V_per_m2": -7.61, "asymmetry": 0.85, "isotope": "137Ba", "quadrupole_coupling_size_MHz": 43.5, "highest_NQR_line_MHz": 24.2}, "Ba2": {"Vzz_1e21_V_per_m2": 7.86, "asymmetry": 0.17, "isotope": "137Ba", "quadrupole_coupling_size_MHz": 44.9, "highest_NQR_line_MHz": 22.5}, "Ag": {"Vzz_1e21_V_per_m2": 6.97, "asymmetry": 0.55}}}, "ground_state": {"method": "r²SCAN", "program": "dft", "energy_above_hull_meV_per_atom": 17, "magnetic_order": "none"}, "notes_on_the_results": {"notes": ["By Löwdin's projections, Au's d orbitals hold 9.70 electrons, and dxy + dx²−y² − (dxz + dyz)/2 − dz² is 0.00, with z along the axis of Vzz. These counts move charge from anions to cations, so they compare only between sites with like neighbours, and to about 0.03 electron. A positive imbalance makes Vzz more positive, but uneven p orbitals, which aren't counted, often outweigh it.", "At Ba1, Ba2 and Ag, a coarser mesh of k-points may change the gradient by up to a quarter, or by 0.04 × 10²¹ V/m² where it is small.", "Where the asymmetry is near 1, Vzz's sign and axis say little."]}, "run_times": {"this_property": ["r²SCAN single point with electric field gradients, 2 runs (7 atoms, 800 eV cutoff): 52 s (720 k-points) and 90 s (1,440 k-points) on 16 vCPUs (AMD EPYC).", "r²SCAN single point (7 atoms, 336 k-points): 14 s on 16 vCPUs (AMD EPYC).", "Together these used 42 vCPU-minutes."]}}